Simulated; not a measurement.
{"formula": "Eu3Sb4S9", "space_group": "Pnma", "property": "relaxed structure and ground state", "method": {"name": "revPBE", "program": "dft", "in_general": "The crystal is relaxed with density functional theory in a plane-wave PAW code, using revPBE, a GGA functional, with spin. DFT starts from a learned potential's guess (PET-MAD or PET-OMat) where that lies near the starting structure, and from the starting structure too where the guess goes far. A few collinear magnetic orders are tried wherever a moment survives, and the relaxation keeps the starting symmetry unless such an order lowers it. All this is at 0 K, for perfectly ordered crystals, without zero-point energy, spin–orbit coupling, a Hubbard U or long-range dispersion forces.", "caveats": ["The ground state's runs didn't search the filling of the open d or f shell, so a state of lower energy, perhaps with a gap, may have been missed."]}, "notes": ["Eu's 4f electrons are in the valence. Functionals often place such levels poorly, and we haven't tested revPBE on them."], "values": {"volume_Å3_per_atom": 26.48, "density_g_per_cm3": 4.83, "formation_energy_eV_per_atom": -0.917, "band_gap_eV": 0.0, "magnetic_order": "ferromagnetic", "net_spin_moment_μB_per_formula_unit": 20.65, "largest_atomic_spin_moment_μB": 6.76}, "structure": {"cell": {"a": 16.754, "b": 4.069, "c": 24.864}, "sites": [["Eu", "4c", 0.047, 0.25, 0.2323], ["Eu", "4c", 0.1176, 0.25, 0.0596], ["Eu", "4c", 0.3124, 0.25, 0.1832], ["Sb", "4c", 0.0983, 0.25, 0.9018], ["Sb", "4c", 0.1737, 0.25, 0.5219], ["Sb", "4c", 0.2654, 0.25, 0.8238], ["Sb", "4c", 0.4857, 0.25, 0.8795], ["S", "4c", 0.0559, 0.25, 0.7087], ["S", "4c", 0.1154, 0.25, 0.3424], ["S", "4c", 0.2637, 0.25, 0.6005], ["S", "4c", 0.2508, 0.25, 0.9779], ["S", "4c", 0.3084, 0.25, 0.7283], ["S", "4c", 0.3396, 0.25, 0.3074], ["S", "4c", 0.4188, 0.25, 0.0848], ["S", "4c", 0.4377, 0.25, 0.4646], ["S", "4c", 0.4614, 0.25, 0.6381]], "relaxed_in": "revPBE", "starting_structure": "a measured one from the Crystallography Open Database", "before_relaxation": {"space_group": "Pnma", "cell": {"a": 16.495, "b": 4.031, "c": 23.843}, "sites": [["Eu", "4c", 0.057, 0.25, 0.2335], ["Eu", "4c", 0.1222, 0.25, 0.0543], ["Eu", "4c", 0.3259, 0.25, 0.1731], ["Sb", "4c", 0.0879, 0.25, 0.8936], ["Sb", "4c", 0.1681, 0.25, 0.5052], ["Sb", "4c", 0.2542, 0.25, 0.8208], ["Sb", "4c", 0.4714, 0.25, 0.894], ["S", "4c", 0.0394, 0.25, 0.6956], ["S", "4c", 0.1372, 0.25, 0.3486], ["S", "4c", 0.2498, 0.25, 0.59], ["S", "4c", 0.2533, 0.25, 0.9647], ["S", "4c", 0.2971, 0.25, 0.7237], ["S", "4c", 0.3653, 0.25, 0.3006], ["S", "4c", 0.4369, 0.25, 0.0672], ["S", "4c", 0.4384, 0.25, 0.4635], ["S", "4c", 0.4481, 0.25, 0.6381]]}}, "measured": ["Measured at an unlisted temperature: a = 16.495 Å, b = 4.031 Å and c = 23.843 Å (Lemoine et al., Acta Crystallographica B 37, 1281, 1981; COD 2107038). The relaxed volume is 6.9% larger. In the measured cell, the relaxed fractional coordinates put the farthest atom 0.52 Å from its measured place."], "notes_on_the_results": {"notes": ["Relaxed Eu₃Sb₄S₉: space group Pnma, 64 atoms in the primitive cell, 26.48 Å³ per atom, 4.83 g/cm³", "Neighbours: Eu1 has 8 S (7 at 2.97 to 3.16 and 1 at 3.61 Å). Eu2 and Eu3 have 8 S at 3.02 to 3.25 Å. Sb1 has 6 S (3 at 2.50 to 2.63 and 3 at 3.18 to 3.27 Å) [SbS₃ trigonal pyramid]. Sb2 has 5 S (1 at 2.47, 2 at 2.63 and 2 at 3.00 Å). Sb3 has 5 S (1 at 2.48, 2 at 2.72 and 2 at 2.89 Å) [SbS₅ square pyramid]. Sb4 has 5 S (1 at 2.49, 2 at 2.74 and 2 at 2.80 Å) [SbS₅ square pyramid]. S1, S3, S5 and S9 have 1 Sb at 2.47 to 2.50 Å and 4 Eu at 3.02 to 3.16 Å. S2 and S7 have 4 Sb at 2.74 to 3.00 Å and 1 Eu at 2.97 to 3.03 Å. S4 has 3 Sb (2 at 2.63 and 1 at 3.18 Å, the nearest two 101° apart) and 1 Eu at 3.02 Å. S6 has 4 Sb (2 at 2.72 and 2 at 3.27 Å, the nearest two 97° apart) and 2 Eu at 3.12 and 3.61 Å. S8 has 2 Sb at 2.63 Å (101° apart) and 3 Eu (1 at 3.07 and 2 at 3.25 Å). The shortest Sb–Sb distance is 3.41 Å and Eu–Sb 3.94 Å.", "DFT ends in this structure both from the starting structure and from a learned potential's guess.", "Formation energy: −0.917 eV per atom, from bcc Eu (space group Im-3m, antiferromagnetic in revPBE), rhombohedral Sb (space group R-3m) and orthorhombic S₈ (space group Fddd).", "Magnetism: undecided, since the lowest states are too close to rank with confidence. One has opposed spins and no net moment, and the results here are for another, which is ferromagnetic, with a net moment of 20.65 μB per formula unit (μ₀M = 0.568 T). The pairs that S bridges at over 140° are Eu–S–Eu at 6.03 to 6.15 Å (152 to 162°). The moments within atomic spheres, whose radii are about 0.4 of each atom's shortest bond and so grow with it, are Eu1 6.75, Eu2 6.76, Eu3 6.74, S1 −0.03, S3 −0.03, S5 −0.03, S9 −0.03 μB.", "This is the lowest state found from 44 collinear starts. On the structure relaxed from parallel spins, rougher runs with fewer k-points give the states these energies in meV per Eu, by the share of pairs that are opposed: parallel, 0; none of Eu1–Eu1 at 4.07 Å, none of Eu1–Eu2 at 4.45 Å, none of Eu1–Eu3 at 4.46 Å, all of Eu2–Eu2 at 5.33 Å, none of Eu1–Eu2 at 6.03 Å, none of Eu1–Eu3 at 6.03 Å and none of Eu2–Eu3 at 6.05 Å, +0.1; none of Eu1–Eu1 at 4.07 Å, none of Eu1–Eu2 at 4.45 Å, half of Eu1–Eu3 at 4.46 Å, half of Eu2–Eu2 at 5.33 Å, none of Eu1–Eu2 at 6.03 Å, half of Eu1–Eu3 at 6.03 Å and none of Eu2–Eu3 at 6.05 Å, +1.0; all of Eu1–Eu1 at 4.07 Å, none of Eu1–Eu2 at 4.45 Å, none of Eu1–Eu3 at 4.46 Å, half of Eu2–Eu2 at 5.33 Å, all of Eu1–Eu2 at 6.03 Å, all of Eu1–Eu3 at 6.03 Å and all of Eu2–Eu3 at 6.05 Å, +7.0. With the full k-points, and relaxed only where that promised a gain, the best other state lies within 0.1 meV per Eu of it. The list leaves out further states, from +1.4 up.", "Band gap (revPBE): none, so it is a metal. The density of states at the Fermi level, averaged over about 0.1 eV, is 0.76 per eV per atom. Its spin polarisation is 92%, in favour of the majority spin."]}, "run_times": {"this_calculation": ["The learned potential PET-OMat, first guess at the structure, which DFT may not use (64 atoms): 12 s on 4 vCPUs (AMD EPYC).", "revPBE single point, 50 runs (spin-polarised): from 41 s to 5.3 min (both of those: 64 atoms, 24 k-points, light settings) on 16 vCPUs, summing to 83 min.", "revPBE relaxation, 2 runs (64 atoms, spin-polarised): 3.8 min (10 k-points, 13 steps) and 10 min (28 k-points, 9 steps) on 16 vCPUs.", "revPBE single point with band energies (64 atoms, 48 k-points, bands at 48 k-points, spin-polarised): 4.3 min on 16 vCPUs (AMD EPYC).", "Together these used 27 vCPU-hours."]}}